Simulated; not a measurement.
{"formula": "Nb5Fe4Si4", "space_group": "I4/m", "property": "magnetic moments under pressure", "method": {"name": "r²SCAN, from cells of slightly less and more volume with the shape and atoms relaxed, at 0 K", "program": "dft", "known_error": "In our tests of r²SCAN on three strongly magnetic metals, the net moment's fall with pressure was within 12% of the measured one in two of them, but three times too small in YFe₂, and in 29 crystals whose d ln m/d ln V was 1 or more, another meta-GGA found no magnetic order in half, and typically differed by a factor of two in the rest."}, "notes": ["The remaining notes are on the crystal's structure and ground state.", "r²SCAN puts the magnetic metals Cr, Fe and Co too low in energy beside many of their compounds, so one that has been made can seem unstable, most of all where that element is among its competing phases.", "r²SCAN can give a metal moments that are too large, or that the real one lacks, and can choose the wrong order."], "caution": "The crystal's structure or ground state is in some doubt; see the notes after the results.", "structure": {"cell": {"a": 10.414, "c": 3.452}, "sites": [["Nb", "2a", 0, 0, 0], ["Nb", "8h", 0.3002, 0.3721, 0], ["Fe", "8h", 0.099, 0.5831, 0], ["Si", "8h", 0.0603, 0.2496, 0]], "relaxed_in": "r²SCAN", "starting_structure": "a guess, made by putting other elements into another crystal's structure, and relaxing or resizing it with learned potentials"}, "values": {"log_moment_slope_with_log_volume": 0.94, "hydrostatic_bulk_modulus_GPa": 191}, "ground_state": {"method": "r²SCAN", "program": "dft", "energy_above_hull_meV_per_atom": 16, "magnetic_order": "antiferromagnetic", "kind_of_order_is_decided_in_this_method": false}, "notes_on_the_results": {"notes": ["With 2% less and more volume (steps of 0.02 in ln V), and the shape and atoms relaxed, in the same magnetic order, the pressure changes by +3.97 and −3.66 GPa, which is a bulk modulus of 191 GPa. Each 1% of volume changes a by 0.31% and c by 0.37%.", "The integral of the spin density's size, which is 0.92 μB per atom, changes by −1.93% when squeezed and by +1.83% when stretched, so d ln m/d ln V is 0.94.", "The remaining notes are on the crystal's structure and ground state.", "The magnetic order is undecided, since the lowest states are too close to rank with confidence."]}, "run_times": {"this_property": ["r²SCAN relaxation in a fixed cell, 5 runs (26 atoms, 224 k-points, spin-polarised): from 55 s (3 steps) to 93 s (4 steps) on 16 vCPUs (Intel Xeon), summing to 6.0 min."]}}